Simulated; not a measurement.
{"formula": "Pb2In(PO4)(P2O7)", "space_group": "P2_1/c", "property": "effective masses", "method": {"name": "r²SCAN without spin–orbit coupling or phonons, as the bare bands' conductivity masses, averaged over each edge's carriers at 300 K", "program": "The DFT code and BoltzTraP2 26.3.1"}, "notes": ["A carrier's mass is the harmonic mean over directions.", "The distance to the next band is the least at one k-point, among the states within 0.1 eV of the edge.", "A density-of-states mass gives the effective density of states at 300 K, and can lie under the conductivity mass where a band isn't parabolic.", "Spin–orbit coupling on its heavy atoms can change the masses markedly.", "Coordinates of k are in the reciprocal axes of the conventional cell.", "The remaining notes are on the crystal's structure and ground state.", "The gap in r²SCAN is typically 20 to 30% too narrow, by our tests.", "With spin–orbit coupling a gap in r²SCAN is usually too narrow, so it needn't be nearer the real one than the gap without."], "caution": "Some of these results are doubtful; see the notes after them.", "values": {"electron_mass_mₑ": 3.1, "electron_masses_by_direction_mₑ": {"along b": 2.0, "along a": 2.3, "normal to the ab plane": 46}, "electron_density_of_states_mass_mₑ": 4.5, "effective_density_of_conduction_states_at_300_K_per_cm3": 2.4e+20, "conduction_bottom_at": "zone-boundary point k = (0, 0.5, 0)", "distance_to_the_next_conduction_band_eV": 0.0, "hole_mass_mₑ": 12, "hole_masses_by_direction_mₑ": {"at 19° from a": 8.9, "along b": 11, "at 19° from the normal to the ab plane": 26}, "hole_density_of_states_mass_mₑ": 7.5, "effective_density_of_valence_states_at_300_K_per_cm3": 5.1e+20, "valence_top_at": "zone-boundary point k = (0.5, 0, 0)", "distance_to_the_next_valence_band_eV": 0.0}, "structure": {"cell": {"a": 6.635, "b": 7.07, "c": 20.062, "beta": 99.7}, "sites": [["Pb", "4e", 0.1665, 0.0272, 0.268], ["Pb", "4e", 0.1719, 0.1226, 0.5755], ["In", "4e", 0.4479, 0.6299, 0.6213], ["P", "4e", 0.0675, 0.1399, 0.9096], ["P", "4e", 0.3154, 0.6957, 0.4543], ["P", "4e", 0.3191, 0.5317, 0.2262], ["O", "4e", 0.0196, 0.1897, 0.4494], ["O", "4e", 0.1282, 0.5411, 0.6261], ["O", "4e", 0.1742, 0.6689, 0.9114], ["O", "4e", 0.1827, 0.6801, 0.251], ["O", "4e", 0.1846, 0.5063, 0.4649], ["O", "4e", 0.1883, 0.1439, 0.7028], ["O", "4e", 0.2166, 0.1792, 0.8608], ["O", "4e", 0.3934, 0.7337, 0.0257], ["O", "4e", 0.4093, 0.5993, 0.163], ["O", "4e", 0.4931, 0.5164, 0.7203], ["O", "4e", 0.4942, 0.6354, 0.42]], "relaxed_in": "r²SCAN", "starting_structure": "a calculated one from the Materials Project"}, "ground_state": {"method": "r²SCAN", "program": "dft", "energy_above_hull_meV_per_atom": 0, "magnetic_order": "none"}, "notes_on_the_results": {"notes": ["Two bands meet at the conduction bottom, to within 5 meV.", "The remaining notes are on the crystal's structure and ground state.", "The ground state's band edges weren't searched for again with spin–orbit coupling, so its gap with that may be too wide."], "on_the_method": {"known_error": "We have no test on bands as narrow as its electrons' and holes', whose masses depend strongly on the functional, and whose real carriers often hop as small polarons."}}, "run_times": {"this_property": ["r²SCAN single point with band energies, 7 runs (68 atoms, 12 k-points): from 13 s (bands at 5 k-points) to 4.4 min (bands at 261 k-points) on 16 vCPUs, summing to 13 min.", "BoltzTraP2, band interpolation and Boltzmann transport (68 atoms, 17 bands, 409 irreducible k-points): 12 s on 4 vCPUs (Intel Xeon).", "Together these used 3.6 vCPU-hours."]}}